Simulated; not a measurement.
{"subject": "A step of wet etching: the Si–Si bond of SiF–Si across the dimer of a nine-atom cage cut from Si(100) and capped with H, attacked in water by F⁻, with 3 further water molecules", "context": "The cluster is a free molecule that stands for one site of silicon, with no lattice to hold it. The etchant is met in ammonium fluoride and buffered HF. Clusters and etchants are crossed systematically, so this needn't be a workable etch, and one step's rate isn't a film's etch rate.", "cluster_smiles": "F[Si:1]12[SiH2][SiH]3[SiH2][SiH]([SiH2]1)[SiH2][SiH:2]2[SiH2]3", "etchant_smiles": "[F-:3]", "numbered_atoms": "1 is the centre, 2 leaves it, and 3 or an atom like it attacks. Protons on N, O, S and halogens are free to move, so the names are of the starting forms.", "total_charge": -1, "method": {"search": "A learned potential (OrbMol-v2), with a correction for the solvent that we fitted to DFT, searched at random for the complexes, intermediates and saddles, with protons passing directly or by way of the other molecules. It kept only paths on which the named etchant breaks the named bond, though a water may bind the centre too, and which leave the cluster's other bonds whole. So an attack by another of the molecules, on another bond or on a capping group may be faster. Most of that search ran on a quicker network that we taught to copy the potential, which then refined the lowest. All structures are closed shells, so no path by way of radicals, or of the solid's own electrons and holes, was searched.", "structures_and_vibrations": "B3LYP-D4 in PySCF, in a C-PCM continuum of water with SMD's radii (but at least 2 Å for metals), then converged the lowest candidates, followed each saddle downhill to both its ends by relaxations in short steps, and gave the vibrations, by differences of its forces. Its basis is def2-SVP on H to F, and def2-TZVP on heavier atoms without the main groups' f functions, with diffuse functions on N, chalcogens and halogens. Every structure, vibration and energy here is from DFT or beyond. ", "energies": "Final energies are single points by PySCF, in the def2-TZVPD basis with density fitting, in SMD's continuum of water at 25 °C, with SMD18's radii for Br and I and at least 2 Å for each metal. Elements past Kr have def2's scalar-relativistic core potentials, and there is no other relativity, no spin–orbit coupling and no counterpoise correction. The second continuum is C-PCM, with 1.2 times the van der Waals radii (1.32 Å for H, and at least 2.4 Å for metals) and no surface tensions. The values in a vacuum are on the same structures. There most ions with two or more negative charges don't bind their last electrons, which only the basis holds in. CCSD(T) is a composite estimate of its basis limit in a vacuum, with ωB97M-V's solvation energy added: Hartree–Fock in quadruple zeta, MP2's correlation extrapolated from triple and quadruple zeta (both by PySCF), and Psi4's DLPNO-CCSD(T) less its local MP2 in triple zeta, with its normal cut-offs, but for a tight one on pairs and looser ones on triples. The bases are jun-cc-pV(n+d)Z for H, B to F and Al to Cl, cc-pwCVnZ for the d block, and aug-cc-pwCVnZ less its highest diffuse shell for the heavier p block, with core potentials from Cu on. The d block's outer cores and the heavier p block's d shells are correlated, and other cores are frozen. On 14 small reactions of ours, the local approximation was 0.014 eV (0.6% of their mean size) from canonical CCSD(T) on average, and at most 0.04 eV (3%), and bound every complex a little too weakly.", "charges_and_bond_orders": "Charges, Wiberg's bond orders (both in intrinsic atomic orbitals) and frontier levels are ωB97M-V's in SMD. Atoms are numbered by their lines in that point's own structure, and angles are in degrees.", "free_energies": "A free energy adds to each method's energy the zero-point and thermal terms of a rigid rotor and harmonic oscillator, with Grimme's free-rotor entropy for soft modes, at 1 mol/L. Each state is the lowest arrangement that was found for it, with no symmetry number or entropy of conformers, so values are for one bond. Changes of conformer and of hydrogen bonds, the moves of protons away from an intermediate's centre or within the reactants' and products' complexes, and a metal's uptake of water are all taken to be fast.", "barriers_and_rates": "The barrier is the largest rise in free energy along the path, from the separate reactants, their complex, or any intermediate that is reached before that rise's top. B3LYP-D4, with estimated thermal terms, judges which minima off the path are so reached. But where such a minimum seemed deep enough to raise the barrier, and its way in lay within about 30 kJ/mol of that top, ωB97M-V at 25 °C settles it for all methods. Every method's barrier is along the path that is lowest by ωB97M-V, which needn't be its own lowest. Rates are Eyring's, with no tunnelling or recrossing. The continuum is that of pure water at 25 °C at every temperature, which is a rough stand-in for a hot or concentrated bath, and its own entropy is counted in the energy. Bringing molecules together costs a gas's entropy here, so a barrier from the separate reactants probably grows too fast with temperature, by roughly 15 kJ/mol in 100 K, and these rates give no reliable activation energy."}, "known_errors": "These calculations missed their check against measurements, in every method. On 31 measured rates of molecules in water, ωB97M-V's barriers are 13 kJ/mol (17%) off on average, which is over a hundredfold in rate. It orders 49 of 53 clearly different pairs of molecules' rates rightly, but its differences are about as far off as the measured ones are large. Against 19 etch rates of Si, Ge and their compounds, each taken as one site's barrier, it's 27 kJ/mol (30%) off, and orders only 16 of 21 clear pairs rightly, so it doesn't predict selectivities. Its 22 activation energies are 30 kJ/mol (51%) too low on average. No molecule tested an oxidation, fluoride's attack on Si, or any bond of Si or Ge but Si–O, and nothing tested HfO₂, ZrO₂, a low-k film or any III–V compound but AlN. For Si–Si and Si–H bonds, ωB97M-V's barriers are 4 kJ/mol (5%) off on average against five etch rates of silicon, in baths with no oxidant. In our own tests, three new searches in place of the one, with an earlier and less thorough way of following them up, moved 102 barriers by 4 kJ/mol (6%) on average, 13 of them by over 10, and by at most 26. Converging and vibrating the structures again in a triple-zeta basis on every atom moved 21 smaller cases' barriers by 1.2 kJ/mol (1.4%) on average, and by at most 4. The forces leave out the grid's response. Adding it, on a finer grid, moved 34 structures' free energies by 0.3 kJ/mol on average (0.4% of a typical barrier), and by at most 3.", "separate_reactants": {"about": "The zero of every level is the cluster alone at 1 mol/L, and the etchant together with its waters at 1 mol/L, each in the continuum.", "cluster": {"centre": "Si2", "centre's_charge": 0.6, "centre's_neighbours": [{"atoms": "Si2–Si8", "group": "SiH(Si)(Si), which leaves", "length_ang": 2.38, "bond_order": 0.94, "charge": 0.01}, {"atoms": "Si2–F1", "group": "F", "length_ang": 1.648, "bond_order": 0.6, "charge": -0.58, "hydrogen_bonds_accepted": 0, "angle_from_the_leaving_atom": 112}, {"atoms": "Si2–Si3", "group": "SiH₂(Si)", "length_ang": 2.354, "bond_order": 0.96, "charge": 0.2, "angle_from_the_leaving_atom": 106}, {"atoms": "Si2–Si10", "group": "SiH₂(Si)", "length_ang": 2.354, "bond_order": 0.96, "charge": 0.2, "angle_from_the_leaving_atom": 106}], "highest_filled_eV": -8.915, "lowest_empty_eV": -0.143}, "etchant_with_its_waters": {"molecules": "F⁻ + 3 H₂O", "highest_filled_eV": -11.043, "imaginary_modes_counted_as_real_per_cm": ["44i"]}}, "mechanism": "associative: the centre takes a new group, and the bond breaks afterwards", "lowest_path_found": [{"point": "saddle 1", "what": "Between the two ends of its descents, Si2–F11 forms.", "unstable_mode_per_cm": "88i", "that_mode_mostly_changes": ["Si2–F11"], "free_energy_at_25_C_kJ_per_mol": {"ωB97M-V": 23.1, "PBE0-D3(BJ)": 34.2, "r²SCAN-D4": 24.7, "LC-ωPBE-D3(BJ)": 34.1, "ωB97M-V in C-PCM": 28.1}, "energy_without_thermal_terms_by_ωB97M-V_kJ_per_mol": -36.5, "centre": "Si2", "centre's_charge": 0.72, "centre's_neighbours": [{"atoms": "Si2–Si9", "group": "SiH(Si)(Si), which leaves", "length_ang": 2.37, "bond_order": 0.93, "charge": 0.01}, {"atoms": "Si2–F1", "group": "F", "length_ang": 1.657, "bond_order": 0.58, "charge": -0.59, "hydrogen_bonds_accepted": 0, "angle_from_the_leaving_atom": 121}, {"atoms": "Si2–Si3", "group": "SiH₂(Si)", "length_ang": 2.352, "bond_order": 0.94, "charge": 0.19, "angle_from_the_leaving_atom": 110}, {"atoms": "Si2–Si7", "group": "SiH₂(Si)", "length_ang": 2.409, "bond_order": 0.87, "charge": 0.12, "angle_from_the_leaving_atom": 100}, {"atoms": "Si2–F11", "group": "F", "length_ang": 2.136, "bond_order": 0.2, "charge": -0.62, "hydrogen_bonds_accepted": 3, "angle_from_the_leaving_atom": 82}]}, {"point": "intermediate 1", "what": "an adduct", "molecules": "Si₉H₁₃F₂⁻ + 3 H₂O", "free_energy_at_25_C_kJ_per_mol": {"ωB97M-V": 18.0, "PBE0-D3(BJ)": 25.1, "r²SCAN-D4": 17.2, "LC-ωPBE-D3(BJ)": 32.7, "ωB97M-V in C-PCM": 14.6}, "energy_without_thermal_terms_by_ωB97M-V_kJ_per_mol": -49.8, "centre": "Si2", "centre's_charge": 0.83, "centre's_neighbours": [{"atoms": "Si2–Si9", "group": "SiH(Si)(Si), which leaves", "length_ang": 2.386, "bond_order": 0.9, "charge": -0.03}, {"atoms": "Si2–F1", "group": "F", "length_ang": 1.696, "bond_order": 0.53, "charge": -0.59, "hydrogen_bonds_accepted": 1, "angle_from_the_leaving_atom": 124}, {"atoms": "Si2–Si3", "group": "SiH₂(Si)", "length_ang": 2.367, "bond_order": 0.92, "charge": 0.17, "angle_from_the_leaving_atom": 109}, {"atoms": "Si2–Si7", "group": "SiH₂(Si)", "length_ang": 2.467, "bond_order": 0.8, "charge": 0.06, "angle_from_the_leaving_atom": 96}, {"atoms": "Si2–F11", "group": "F", "length_ang": 1.801, "bond_order": 0.38, "charge": -0.63, "hydrogen_bonds_accepted": 1, "angle_from_the_leaving_atom": 89}]}, {"point": "held point 1", "what": "No lower saddle was found for this part, in which Si2–Si9 breaks. In its place this is the structure relaxed with Si2–Si9 held apart, from which DFT falls to the bonded side when it's let go.", "force_left_on_that_bond_eV_per_ang": 0.05, "free_energy_at_25_C_kJ_per_mol": {"ωB97M-V": 26.9, "PBE0-D3(BJ)": 42.9, "r²SCAN-D4": 32.7, "LC-ωPBE-D3(BJ)": 57.5, "ωB97M-V in C-PCM": 22.8}, "energy_without_thermal_terms_by_ωB97M-V_kJ_per_mol": -33.8, "centre": "Si2", "centre's_charge": 1.13, "centre's_neighbours": [{"atoms": "Si2–Si9", "group": "SiH(Si)(Si), which leaves", "length_ang": 3.818, "bond_order": 0.07, "charge": -0.43}, {"atoms": "Si2–F1", "group": "F", "length_ang": 1.654, "bond_order": 0.59, "charge": -0.58, "hydrogen_bonds_accepted": 1, "angle_from_the_leaving_atom": 174}, {"atoms": "Si2–Si3", "group": "SiH₂(Si)", "length_ang": 2.362, "bond_order": 0.94, "charge": 0.17, "angle_from_the_leaving_atom": 81}, {"atoms": "Si2–Si7", "group": "SiH₂(Si)", "length_ang": 2.364, "bond_order": 0.94, "charge": 0.16, "angle_from_the_leaving_atom": 75}, {"atoms": "Si2–F11", "group": "F", "length_ang": 1.629, "bond_order": 0.62, "charge": -0.58, "hydrogen_bonds_accepted": 0, "angle_from_the_leaving_atom": 76}]}, {"point": "intermediate 2", "what": "an intermediate with the bond broken and a new group on the centre", "molecules": "Si₉H₁₃F₂⁻ + 3 H₂O", "free_energy_at_25_C_kJ_per_mol": {"ωB97M-V": 26.5, "PBE0-D3(BJ)": 42.1, "r²SCAN-D4": 30.7, "LC-ωPBE-D3(BJ)": 55.9, "ωB97M-V in C-PCM": 20.6}, "energy_without_thermal_terms_by_ωB97M-V_kJ_per_mol": -40.3, "centre": "Si2", "centre's_charge": 1.16, "centre's_neighbours": [{"atoms": "Si2–Si9", "group": "SiH(Si)(Si), which leaves", "length_ang": 4.874, "bond_order": 0, "charge": -0.42}, {"atoms": "Si2–F1", "group": "F", "length_ang": 1.634, "bond_order": 0.62, "charge": -0.58, "hydrogen_bonds_accepted": 0, "angle_from_the_leaving_atom": 118}, {"atoms": "Si2–Si3", "group": "SiH₂(Si)", "length_ang": 2.354, "bond_order": 0.94, "charge": 0.17, "angle_from_the_leaving_atom": 71}, {"atoms": "Si2–Si7", "group": "SiH₂(Si)", "length_ang": 2.356, "bond_order": 0.94, "charge": 0.17, "angle_from_the_leaving_atom": 61}, {"atoms": "Si2–F11", "group": "F", "length_ang": 1.655, "bond_order": 0.58, "charge": -0.6, "hydrogen_bonds_accepted": 0, "angle_from_the_leaving_atom": 142}]}, {"point": "held point 2", "what": "No lower saddle was found for this part, in which Si2–O14 forms. In its place this is the structure relaxed with Si2–O14 held apart, from which DFT falls to the bonded side when it's let go.", "force_left_on_that_bond_eV_per_ang": 0.07, "free_energy_at_25_C_kJ_per_mol": {"ωB97M-V": 28.6, "PBE0-D3(BJ)": 43.7, "r²SCAN-D4": 32.8, "LC-ωPBE-D3(BJ)": 58.7, "ωB97M-V in C-PCM": 23.4}, "energy_without_thermal_terms_by_ωB97M-V_kJ_per_mol": -34.5, "centre": "Si2", "centre's_charge": 1.17, "centre's_neighbours": [{"atoms": "Si2–Si9", "group": "SiH(Si)(Si), which leaves", "length_ang": 4.904, "bond_order": 0, "charge": -0.43}, {"atoms": "Si2–F1", "group": "F", "length_ang": 1.642, "bond_order": 0.6, "charge": -0.59, "hydrogen_bonds_accepted": 0, "angle_from_the_leaving_atom": 141}, {"atoms": "Si2–Si3", "group": "SiH₂(Si)", "length_ang": 2.357, "bond_order": 0.94, "charge": 0.16, "angle_from_the_leaving_atom": 59}, {"atoms": "Si2–Si7", "group": "SiH₂(Si)", "length_ang": 2.357, "bond_order": 0.94, "charge": 0.17, "angle_from_the_leaving_atom": 69}, {"atoms": "Si2–F11", "group": "F", "length_ang": 1.632, "bond_order": 0.62, "charge": -0.58, "hydrogen_bonds_accepted": 0, "angle_from_the_leaving_atom": 116}, {"atoms": "Si2–O14", "group": "OH₂", "length_ang": 3.368, "bond_order": 0.03, "charge": -0.83, "hydrogen_bonds_accepted": 0, "angle_from_the_leaving_atom": 45}], "other_imaginary_modes_counted_as_real_per_cm": ["11i"]}, {"point": "intermediate 3", "what": "an intermediate with the bond broken and a new group on the centre", "molecules": "Si₉H₁₅OF₂⁻ + 2 H₂O", "free_energy_at_25_C_kJ_per_mol": {"ωB97M-V": 25.6, "PBE0-D3(BJ)": 39.9, "r²SCAN-D4": 27.8, "LC-ωPBE-D3(BJ)": 52.5, "ωB97M-V in C-PCM": 17.0}, "energy_without_thermal_terms_by_ωB97M-V_kJ_per_mol": -46.3, "centre": "Si2", "centre's_charge": 1.17, "centre's_neighbours": [{"atoms": "Si2–Si9", "group": "SiH(Si)(Si), which leaves", "length_ang": 4.528, "bond_order": 0, "charge": -0.44}, {"atoms": "Si2–F1", "group": "F", "length_ang": 1.705, "bond_order": 0.5, "charge": -0.64, "hydrogen_bonds_accepted": 0, "angle_from_the_leaving_atom": 139}, {"atoms": "Si2–Si3", "group": "SiH₂(Si)", "length_ang": 2.352, "bond_order": 0.93, "charge": 0.16, "angle_from_the_leaving_atom": 68}, {"atoms": "Si2–Si7", "group": "SiH₂(Si)", "length_ang": 2.35, "bond_order": 0.93, "charge": 0.17, "angle_from_the_leaving_atom": 73}, {"atoms": "Si2–F11", "group": "F", "length_ang": 1.647, "bond_order": 0.6, "charge": -0.59, "hydrogen_bonds_accepted": 0, "angle_from_the_leaving_atom": 127}, {"atoms": "Si2–O14", "group": "OH₂", "length_ang": 2.118, "bond_order": 0.28, "charge": -0.74, "hydrogen_bonds_accepted": 0, "angle_from_the_leaving_atom": 45}]}, {"point": "saddle 2", "what": "Between the two ends of its descents, H32 moves from O14 to Si9.", "unstable_mode_per_cm": "993i", "that_mode_mostly_changes": ["O14–H32", "Si9–H32"], "free_energy_at_25_C_kJ_per_mol": {"ωB97M-V": 40.2, "PBE0-D3(BJ)": 51.6, "r²SCAN-D4": 31.7, "LC-ωPBE-D3(BJ)": 60.7, "ωB97M-V in C-PCM": 31.2}, "energy_without_thermal_terms_by_ωB97M-V_kJ_per_mol": -22.4, "centre": "Si2", "centre's_charge": 1.19, "centre's_neighbours": [{"atoms": "Si2–Si9", "group": "SiH(Si)(Si), which leaves", "length_ang": 4.194, "bond_order": 0, "charge": -0.23}, {"atoms": "Si2–F1", "group": "F", "length_ang": 1.75, "bond_order": 0.45, "charge": -0.66, "hydrogen_bonds_accepted": 0, "angle_from_the_leaving_atom": 140}, {"atoms": "Si2–Si3", "group": "SiH₂(Si)", "length_ang": 2.358, "bond_order": 0.91, "charge": 0.14, "angle_from_the_leaving_atom": 76}, {"atoms": "Si2–Si7", "group": "SiH₂(Si)", "length_ang": 2.359, "bond_order": 0.92, "charge": 0.16, "angle_from_the_leaving_atom": 72}, {"atoms": "Si2–F11", "group": "F", "length_ang": 1.676, "bond_order": 0.56, "charge": -0.58, "hydrogen_bonds_accepted": 1, "angle_from_the_leaving_atom": 131}, {"atoms": "Si2–O14", "group": "OH₂", "length_ang": 1.866, "bond_order": 0.45, "charge": -0.81, "hydrogen_bonds_accepted": 0, "angle_from_the_leaving_atom": 43}], "other_changing_bonds": [{"atoms": "Si9–H32", "length_ang": 1.867, "bond_order": 0.52}, {"atoms": "O14–H32", "length_ang": 1.244, "bond_order": 0.39}]}, {"point": "the products' complex", "molecules": "Si₉H₁₅OF₂⁻ + 2 H₂O", "free_energy_at_25_C_kJ_per_mol": {"ωB97M-V": -94.3, "PBE0-D3(BJ)": -61.0, "r²SCAN-D4": -84.3, "LC-ωPBE-D3(BJ)": -73.2, "ωB97M-V in C-PCM": -99.8}, "energy_without_thermal_terms_by_ωB97M-V_kJ_per_mol": -160.3, "centre": "Si2", "centre's_charge": 1.22, "centre's_neighbours": [{"atoms": "Si2–Si9", "group": "SiH₂(Si)(Si), which leaves", "length_ang": 4.819, "bond_order": 0, "charge": 0.2}, {"atoms": "Si2–F1", "group": "F", "length_ang": 1.805, "bond_order": 0.39, "charge": -0.63, "hydrogen_bonds_accepted": 1}, {"atoms": "Si2–Si3", "group": "SiH₂(Si)", "length_ang": 2.356, "bond_order": 0.9, "charge": 0.15}, {"atoms": "Si2–Si7", "group": "SiH₂(Si)", "length_ang": 2.358, "bond_order": 0.89, "charge": 0.14}, {"atoms": "Si2–F11", "group": "F", "length_ang": 1.748, "bond_order": 0.46, "charge": -0.66, "hydrogen_bonds_accepted": 0}, {"atoms": "Si2–O12", "group": "OH", "length_ang": 1.699, "bond_order": 0.69, "charge": -0.88, "hydrogen_bonds_accepted": 1}]}], "barrier": {"at_25_C_kJ_per_mol": {"ωB97M-V": 40.2, "PBE0-D3(BJ)": 51.6, "r²SCAN-D4": 32.8, "LC-ωPBE-D3(BJ)": 60.7, "ωB97M-V in C-PCM": 31.2}, "range_over_the_methods_kJ_per_mol": 29.5, "that_range_as_percent_of_ωB97M-V's_barrier": 73, "by_ωB97M-V_it_runs": "from the separate reactants to saddle 2", "its_parts_by_ωB97M-V_kJ_per_mol": {"energy_in_a_vacuum": -126.8, "the_continuum": 104.4, "zero_point_energy": -0.7, "thermal_enthalpy": -4.3, "minus_T_times_entropy": 67.6}, "the_same_rise_by_the_structures'_B3LYP-D4_kJ_per_mol": 62.5}, "rates": [{"celsius": 25, "barrier_by_ωB97M-V_kJ_per_mol": 40.2, "log10_of_the_rate_per_second_with_1_mol_per_L_of_etchant": {"ωB97M-V": 5.8, "PBE0-D3(BJ)": 3.7, "r²SCAN-D4": 7.1, "LC-ωPBE-D3(BJ)": 2.2, "ωB97M-V in C-PCM": 7.3}, "log10_of_the_dilute_rate_constant_from_the_separate_reactants_by_ωB97M-V_L_per_mol_s": 5.8}, {"celsius": 80, "barrier_by_ωB97M-V_kJ_per_mol": 52.3, "log10_of_the_rate_per_second_with_1_mol_per_L_of_etchant": {"ωB97M-V": 5.1, "PBE0-D3(BJ)": 3.4, "r²SCAN-D4": 6.4, "LC-ωPBE-D3(BJ)": 2.1, "ωB97M-V in C-PCM": 6.5}}], "no_reactants'_complex": "By ωB97M-V at 25 °C, the lowest that was found lies above both the separate reactants and a saddle or held point that leads on from it, so it's left out, and the path starts from the separate reactants.", "another_path": {"mechanism": "associative: the centre takes a new group, and the bond breaks afterwards", "points": ["saddle 1", "intermediate 1", "held point 1", "intermediate 2", {"point": "saddle 3", "what": "Between the two ends of its descents, Si2–O12 forms and H29 moves from O12 to Si9.", "unstable_mode_per_cm": "840i", "that_mode_mostly_changes": ["O12–H29", "Si9–H29"], "free_energy_at_25_C_kJ_per_mol": {"ωB97M-V": 42.3, "PBE0-D3(BJ)": 53.9, "r²SCAN-D4": 35.7, "LC-ωPBE-D3(BJ)": 62.5, "ωB97M-V in C-PCM": 37.0}, "energy_without_thermal_terms_by_ωB97M-V_kJ_per_mol": -19.4, "centre": "Si2", "centre's_charge": 1.16, "centre's_neighbours": [{"atoms": "Si2–Si9", "group": "SiH(Si)(Si), which leaves", "length_ang": 4.252, "bond_order": 0, "charge": -0.26}, {"atoms": "Si2–F1", "group": "F", "length_ang": 1.661, "bond_order": 0.58, "charge": -0.58, "hydrogen_bonds_accepted": 1, "angle_from_the_leaving_atom": 128}, {"atoms": "Si2–Si3", "group": "SiH₂(Si)", "length_ang": 2.352, "bond_order": 0.93, "charge": 0.16, "angle_from_the_leaving_atom": 73}, {"atoms": "Si2–Si7", "group": "SiH₂(Si)", "length_ang": 2.355, "bond_order": 0.92, "charge": 0.16, "angle_from_the_leaving_atom": 71}, {"atoms": "Si2–F11", "group": "F", "length_ang": 1.722, "bond_order": 0.48, "charge": -0.65, "hydrogen_bonds_accepted": 0, "angle_from_the_leaving_atom": 140}, {"atoms": "Si2–O12", "group": "OH₂", "length_ang": 2.0, "bond_order": 0.36, "charge": -0.75, "hydrogen_bonds_accepted": 1, "angle_from_the_leaving_atom": 43}], "other_changing_bonds": [{"atoms": "Si9–H29", "length_ang": 1.896, "bond_order": 0.48}, {"atoms": "O12–H29", "length_ang": 1.203, "bond_order": 0.43}]}, "the products' complex"], "barrier_at_25_C_kJ_per_mol": {"ωB97M-V": 42.3, "PBE0-D3(BJ)": 53.9, "r²SCAN-D4": 35.7, "LC-ωPBE-D3(BJ)": 62.5, "ωB97M-V in C-PCM": 37.0}}, "net_reaction": {"about": "That bond's reaction with the neutral reagent, between separate molecules in the continuum with no explicit water, each at 1 mol/L but for water, which is pure. Against eight measured equilibria, ωB97M-V's net reactions are 28 kJ/mol (109%) too favourable for the four in which HF replaces a borate's OH, and 6 (47%) off on average for the rest. Against the NBS tables (Wagman et al., J. Phys. Chem. Ref. Data 11, Suppl. 2, 1982), ωB97M-V in SMD hydrates a lone HF 14 kJ/mol (43%) too weakly, and a water 4 kJ/mol (16%) too strongly, which by itself makes the side with HF too high.", "smiles": "F + F[Si]12[SiH2][SiH]3[SiH2][SiH]([SiH2][SiH]1[SiH2]3)[SiH2]2 >> F[Si]1(F)[SiH2][SiH]2[SiH2][SiH2][SiH2][SiH]([SiH2]2)[SiH2]1", "free_energy_at_25_C_kJ_per_mol": {"ωB97M-V": -105.1, "PBE0-D3(BJ)": -84.4, "r²SCAN-D4": -103.6, "LC-ωPBE-D3(BJ)": -91.4, "CCSD(T)": -97.0, "ωB97M-V in C-PCM": -104.7}, "energy_without_thermal_terms_by_ωB97M-V_kJ_per_mol": -134.9}, "starts_in_the_search": 9989, "series": ["A bond across the dimer of a nine-atom cage cut from Si(100) and capped with H, in which what changes is the centre's groups", "Si–Si bonds of a centre with F in cages cut from silicon, in which what changes is the site", "SiF–Si across the dimer of a nine-atom cage cut from Si(100) and capped with H with each etchant"], "structures_ang": {"the separate cluster": ["F -3.486 -0.109 1.124", "Si -1.876 0.014 0.792", "Si -1.090 2.230 0.892", "Si 0.781 2.036 -0.520", "Si 2.333 0.536 0.418", "Si 1.352 -1.550 0.894", "Si 0.312 -2.392 -1.038", "Si -1.350 -0.764 -1.395", "Si -0.238 1.053 -2.395", "Si -0.539 -1.249 2.261", "H -2.074 3.180 0.304", "H -0.768 2.658 2.279", "H 1.432 3.346 -0.802", "H 3.463 0.340 -0.533", "H 2.888 1.119 1.672", "H 2.357 -2.471 1.492", "H 1.226 -2.518 -2.205", "H -0.282 -3.726 -0.752", "H -2.542 -1.249 -2.143", "H -1.198 2.011 -3.009", "H 0.725 0.611 -3.438", "H -0.264 -0.537 3.537", "H -1.161 -2.568 2.563"], "saddle 1": ["F -1.917 1.471 1.518", "Si -1.013 0.358 0.687", "Si 0.572 -1.034 1.729", "Si 1.565 -2.015 -0.169", "Si 0.021 -3.545 -1.066", "Si -2.043 -2.502 -1.485", "Si -2.749 -1.288 0.400", "Si -1.706 -0.689 -2.937", "Si -0.398 0.712 -1.574", "Si 1.753 -0.234 -1.686", "F 0.459 1.874 0.997", "O -0.206 4.354 0.236", "O 3.105 2.184 1.305", "O 0.325 2.595 3.603", "H 1.588 -0.350 2.571", "H -0.071 -2.091 2.561", "H 2.857 -2.701 0.120", "H 0.563 -4.129 -2.326", "H -0.173 -4.670 -0.107", "H -3.021 -3.504 -2.002", "H -2.987 -2.180 1.575", "H -4.078 -0.697 0.049", "H -3.021 -0.073 -3.278", "H -1.024 -1.036 -4.214", "H -0.421 2.142 -1.987", "H 2.090 -0.708 -3.059", "H 2.817 0.720 -1.268", "H -0.225 4.862 1.060", "H 0.032 3.440 0.516", "H 3.545 1.838 0.514", "H 2.147 2.028 1.141", "H 0.374 2.324 2.659", "H 1.240 2.545 3.916"], "intermediate 1": ["F -0.685 0.695 2.549", "Si -0.406 -0.315 1.216", "Si -0.235 -2.675 1.229", "Si 0.469 -3.109 -0.980", "Si 2.732 -2.523 -1.212", "Si 3.072 -0.322 -0.473", "Si 2.012 -0.010 1.602", "Si 1.724 1.116 -1.744", "Si -0.411 0.434 -1.050", "Si -0.812 -1.575 -2.209", "F -2.201 -0.433 1.134", "O -2.391 3.798 0.236", "O -3.886 1.661 1.067", "O -0.256 3.476 1.998", "H 0.769 -3.197 2.201", "H -1.508 -3.414 1.478", "H 0.262 -4.527 -1.396", "H 3.570 -3.460 -0.409", "H 3.149 -2.679 -2.635", "H 4.524 0.019 -0.547", "H 2.635 -0.900 2.634", "H 2.387 1.379 2.027", "H 1.904 1.005 -3.220", "H 2.004 2.532 -1.368", "H -1.474 1.434 -1.357", "H -2.254 -1.949 -2.135", "H -0.437 -1.527 -3.651", "H -2.068 3.582 -0.652", "H -0.998 3.611 1.364", "H -2.957 3.026 0.489", "H -4.595 1.420 0.451", "H -0.350 2.549 2.278", "H -3.288 0.879 1.086"], "held point 1": ["F -3.202 -0.948 0.103", "Si -1.701 -0.310 0.375", "Si -1.077 -1.104 2.510", "Si 1.173 -1.746 2.634", "Si 1.655 -3.047 0.742", "Si 1.670 -1.688 -1.169", "Si -0.488 -0.856 -1.578", "Si 2.950 0.243 -0.803", "Si 1.658 1.470 0.736", "Si 2.372 0.269 2.632", "F -2.095 1.268 0.468", "O -2.616 2.294 -2.729", "O -0.637 3.308 -1.091", "O -4.790 0.907 -1.692", "H -1.994 -2.247 2.792", "H -1.389 -0.025 3.490", "H 1.338 -2.578 3.864", "H 0.669 -4.159 0.605", "H 2.999 -3.673 0.901", "H 2.063 -2.513 -2.352", "H -1.334 -1.874 -2.271", "H -0.426 0.339 -2.461", "H 4.356 -0.158 -0.469", "H 3.048 0.915 -2.138", "H 2.564 2.683 0.902", "H 3.830 -0.049 2.778", "H 1.998 0.944 3.916", "H -2.165 1.683 -3.332", "H -1.900 2.622 -2.132", "H -0.148 2.660 -0.528", "H 0.056 3.760 -1.596", "H -3.990 1.387 -2.011", "H -4.445 0.224 -1.096"], "intermediate 2": ["F 1.972 -3.169 -0.190", "Si 1.481 -1.926 0.749", "Si -0.632 -2.312 1.711", "Si -1.564 -0.293 2.478", "Si 0.216 1.115 3.079", "Si 1.239 1.932 1.132", "Si 2.254 0.156 -0.038", "Si -0.392 2.913 -0.247", "Si -1.747 1.203 -1.134", "Si -2.925 0.719 0.849", "F 2.479 -2.139 2.052", "O -0.112 -1.699 -1.433", "O 1.515 -1.722 -3.643", "O 0.198 0.748 -4.075", "H -1.534 -3.030 0.772", "H -0.389 -3.210 2.878", "H -2.345 -0.628 3.708", "H -0.300 2.264 3.876", "H 1.193 0.387 3.940", "H 2.325 2.882 1.522", "H 2.079 0.299 -1.504", "H 3.720 0.142 0.244", "H -1.032 4.002 0.563", "H 0.369 3.635 -1.316", "H -2.810 2.064 -1.795", "H -4.034 -0.262 0.615", "H -3.587 1.866 1.553", "H -0.779 -2.404 -1.456", "H -0.637 -0.852 -1.485", "H 2.421 -1.569 -3.336", "H 0.977 -1.788 -2.817", "H 0.715 -0.084 -4.000", "H -0.335 0.760 -3.253"], "held point 2": ["F -2.887 -2.623 -0.913", "Si -2.271 -1.101 -0.925", "Si -0.066 -1.430 -1.691", "Si 1.330 -2.161 0.063", "Si 0.021 -2.755 1.918", "Si -1.069 -0.840 2.730", "Si -2.789 -0.284 1.225", "Si 0.433 0.956 2.943", "Si 1.430 1.555 0.892", "Si 2.747 -0.386 0.667", "F -3.179 -0.377 -2.072", "O 1.935 2.304 -2.444", "O -0.497 2.196 -3.728", "O -1.415 2.154 -1.043", "H 0.456 -0.210 -2.350", "H -0.195 -2.493 -2.730", "H 2.054 -3.373 -0.426", "H 0.909 -3.310 2.979", "H -0.967 -3.817 1.570", "H -1.726 -1.173 4.031", "H -3.067 1.174 1.199", "H -4.048 -0.988 1.605", "H 1.358 0.566 4.059", "H -0.389 2.071 3.516", "H 2.497 2.467 1.481", "H 3.738 -0.265 -0.450", "H 3.552 -0.868 1.837", "H 1.652 2.123 -1.516", "H 2.329 3.190 -2.408", "H -0.571 1.310 -4.113", "H 0.421 2.237 -3.366", "H -0.575 2.007 -0.552", "H -1.150 2.145 -1.987"], "intermediate 3": ["F -2.746 -2.276 -0.991", "Si -2.068 -0.711 -1.018", "Si 0.044 -1.481 -1.711", "Si 1.402 -2.100 0.111", "Si 0.057 -2.703 1.936", "Si -1.085 -0.814 2.730", "Si -2.747 -0.217 1.177", "Si 0.388 0.999 2.982", "Si 1.311 1.611 0.903", "Si 2.734 -0.252 0.685", "F -3.049 -0.189 -2.235", "O 1.820 2.398 -2.439", "O -0.655 2.092 -3.557", "O -1.378 1.289 -1.115", "H 0.763 -0.483 -2.548", "H -0.189 -2.684 -2.565", "H 2.210 -3.290 -0.299", "H 0.925 -3.248 3.022", "H -0.901 -3.786 1.567", "H -1.761 -1.164 4.017", "H -3.097 1.221 1.350", "H -3.979 -1.010 1.458", "H 1.353 0.632 4.070", "H -0.442 2.098 3.571", "H 2.312 2.638 1.402", "H 3.698 -0.087 -0.450", "H 3.586 -0.654 1.851", "H 2.417 1.673 -2.686", "H 1.540 2.178 -1.521", "H 0.282 2.258 -3.283", "H -1.008 2.960 -3.805", "H -0.569 1.500 -0.566", "H -1.165 1.603 -2.041"], "saddle 2": ["F -2.408 -1.821 -0.846", "Si -1.624 -0.257 -0.787", "Si 0.369 -1.234 -1.580", "Si 1.791 -1.860 0.189", "Si 0.515 -2.646 1.995", "Si -0.706 -0.895 2.968", "Si -2.311 -0.058 1.461", "Si 0.709 0.918 3.432", "Si 1.414 1.711 1.331", "Si 3.002 0.055 0.806", "F -2.668 0.291 -1.979", "O -1.638 0.729 -4.543", "O -0.024 2.453 -3.124", "O -0.896 1.460 -0.730", "H 1.139 -0.300 -2.454", "H 0.076 -2.446 -2.401", "H 2.692 -2.962 -0.271", "H 1.420 -3.241 3.022", "H -0.399 -3.736 1.547", "H -1.392 -1.411 4.192", "H -2.584 1.357 1.851", "H -3.586 -0.809 1.658", "H 1.788 0.505 4.383", "H -0.115 1.925 4.169", "H 2.224 2.951 1.627", "H 3.835 0.428 -0.379", "H 3.977 -0.295 1.887", "H -2.257 1.137 -5.168", "H -2.175 0.515 -3.756", "H -0.541 1.876 -3.738", "H 0.901 2.194 -3.257", "H 0.025 1.642 0.086", "H -0.554 1.824 -1.591"], "the products' complex": ["F 1.601 -1.506 -0.059", "Si 1.346 -0.269 -1.349", "Si -0.547 -1.539 -1.946", "Si -2.210 -1.508 -0.278", "Si -1.322 -1.040 1.845", "Si -0.361 1.101 1.912", "Si 1.403 1.343 0.370", "Si -2.007 2.676 1.357", "Si -2.734 2.242 -0.830", "Si -3.781 0.144 -0.831", "F 1.089 0.913 -2.611", "O 2.845 -0.730 -2.003", "O 3.404 -1.737 1.921", "O 5.044 -0.876 -0.260", "H -0.143 -2.968 -2.116", "H -1.193 -1.129 -3.228", "H -2.918 -2.822 -0.222", "H -0.326 -2.076 2.235", "H -2.426 -1.098 2.847", "H 0.111 1.373 3.303", "H 2.671 1.183 1.142", "H 1.381 2.756 -0.112", "H -1.451 4.054 1.467", "H -3.180 2.590 2.273", "H -3.651 3.307 -1.325", "H -4.896 0.177 0.158", "H -4.375 -0.151 -2.166", "H 2.684 -1.701 1.252", "H 4.609 -1.181 0.563", "H 3.074 -0.227 -2.799", "H 3.510 -2.678 2.124", "H -1.553 2.200 -1.735", "H 4.301 -0.821 -0.901"], "saddle 3": ["F 1.367 -3.027 -0.744", "Si 0.877 -1.721 0.159", "Si -1.045 -2.076 1.468", "Si -1.730 -0.106 2.559", "Si 0.149 1.193 3.092", "Si 1.139 2.044 1.144", "Si 2.043 0.301 -0.157", "Si -0.475 3.056 -0.226", "Si -1.899 1.316 -0.915", "Si -3.135 1.037 1.066", "F 1.921 -2.162 1.456", "O -0.252 -1.256 -1.425", "O 1.067 -0.837 -3.860", "O 3.120 -2.549 -3.006", "H -2.179 -2.572 0.634", "H -0.756 -3.125 2.488", "H -2.429 -0.481 3.826", "H -0.269 2.329 3.965", "H 1.134 0.389 3.873", "H 2.238 2.981 1.530", "H 2.043 0.750 -1.577", "H 3.464 0.078 0.234", "H -1.111 4.204 0.494", "H 0.269 3.663 -1.373", "H -2.865 1.973 -1.871", "H -4.332 0.162 0.867", "H -3.651 2.280 1.721", "H -0.889 -1.948 -1.677", "H -0.921 -0.264 -1.297", "H 1.379 0.081 -3.855", "H 0.582 -0.934 -3.008", "H 2.463 -1.923 -3.388", "H 2.681 -2.859 -2.197"]}, "run_times": ["search by a learned potential (OrbMol-v2) plus a model of solvation (33 atoms): 785 s on 32 vCPUs (AMD EPYC).", "convergence of saddles, with the descents to their ends, by B3LYP-D4 in C-PCM water, in PySCF, 5 runs (33 atoms): 1,359 to 2,874 s each on 16 vCPUs (AMD EPYC, Intel Xeon).", "relaxation of the lowest candidates by B3LYP-D4 in C-PCM water, in PySCF, 7 runs (23 to 33 atoms): 75 to 1,984 s each on 16 vCPUs (AMD EPYC, Intel Xeon).", "vibrations by B3LYP-D4 in C-PCM water, in PySCF, 22 runs (23 to 33 atoms): 450 to 1,245 s each on 32 vCPUs (AMD EPYC, Intel Xeon).", "search by a learned potential (OrbMol-v2) plus a model of solvation, 3 runs (10 to 25 atoms): 33 to 170 s each on 16 vCPUs (AMD EPYC, Intel Xeon).", "relaxation of the lowest candidates by B3LYP-D4 in C-PCM water, in PySCF, 2 runs (2 to 10 atoms): 12 to 149 s each on 4 vCPUs (AMD EPYC, Intel Xeon).", "vibrations by B3LYP-D4 in C-PCM water, in PySCF, 2 runs (2 to 10 atoms): 7 to 75 s each on 4 vCPUs (AMD EPYC, Intel Xeon).", "search by a learned potential (OrbMol-v2) plus a model of solvation (2 atoms): 11 s on 4 vCPUs (AMD EPYC).", "def2-TZVPD single points in PySCF, in four functionals in SMD water, and in ωB97M-V also in C-PCM and a vacuum, 11 runs (25 to 33 atoms): 537 to 1,524 s each on 8 vCPUs (AMD EPYC).", "def2-TZVPD single points in PySCF, in four functionals in SMD water, and in ωB97M-V also in C-PCM and a vacuum, 3 runs (2 to 23 atoms): 11 to 655 s each on 4 vCPUs (AMD EPYC, Intel Xeon)."]}